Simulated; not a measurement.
{"material": "amorphous Ti₆₁Zr₃₉ oxide", "nominal_atomic_percent": {"O": 66.67, "Ti": 20.33, "Zr": 13.0}, "how_its_cells_were_made": "The learned potential PET-MAD-S 1.6 cooled 6 melts of about 100 atoms (starting temperature 3300 to 3900 K) at 73 to 85 K/ps, with its pressure corrected to DFT's, to 45% of their starting temperature, and then to 300 K in a few ps. VASP, in r²SCAN+rVV10 without spin, then relaxed each glass's atoms and volume at 0 K. Springs kept the hot anions from pairing. So fast a quench leaves more disorder than a real glass has, and the composition may really crystallise or unmix.", "cell": "Number 1 of 6. One cell's values scatter about the glass's.", "atoms_in_the_cell": {"O": 66, "Ti": 20, "Zr": 13}, "structure": {"method": "A learned potential's quench, last relaxed in r²SCAN+rVV10 by our DFT code.", "cubic_cell_side_angstrom": 10.488, "positions_angstrom": {"O": [[6.22, 9.92, 8.15], [2.84, 7.46, 5.27], [9.29, 1.76, 0.1], [7.58, 10.26, 1.96], [5.89, 4.4, 9.07], [6.89, 2.62, 1.6], [4.87, 4.36, 6.68], [1.87, 6.23, 7.25], [2.57, 7.76, 9.12], [6.01, 2.37, 5.05], [3.98, 9.4, 6.73], [7.73, 4.27, 4.12], [3.41, 5.51, 10.16], [6.71, 5.89, 5.97], [2.32, 4.24, 5.58], [9.05, 10.12, 4.25], [6.24, 0.01, 5.52], [2.49, 3.94, 8.36], [8.07, 5.32, 8.0], [0.25, 0.49, 8.87], [1.8, 9.43, 0.38], [7.13, 7.56, 8.04], [5.69, 10.16, 0.05], [7.94, 8.39, 5.72], [5.44, 10.13, 3.21], [7.57, 3.3, 6.61], [2.01, 7.85, 2.85], [9.9, 8.96, 0.34], [5.8, 5.14, 1.18], [3.64, 10.4, 1.61], [9.75, 7.22, 2.24], [4.68, 4.66, 3.95], [5.46, 7.78, 10.11], [1.15, 6.68, 0.62], [0.35, 10.26, 2.24], [5.45, 8.09, 4.68], [3.6, 10.48, 9.12], [9.6, 4.55, 1.92], [3.18, 10.28, 4.56], [8.5, 0.68, 6.74], [4.72, 7.05, 7.47], [1.84, 1.85, 0.19], [4.93, 1.75, 7.38], [10.12, 2.84, 4.95], [10.48, 7.84, 5.67], [6.97, 7.54, 2.65], [3.38, 2.07, 5.27], [4.51, 2.0, 2.99], [9.56, 2.75, 8.26], [4.27, 7.5, 1.8], [7.15, 1.84, 8.64], [8.14, 10.19, 9.86], [9.43, 9.03, 7.79], [1.72, 1.86, 2.96], [10.36, 6.89, 8.84], [0.56, 4.54, 9.81], [2.15, 1.69, 7.41], [1.65, 9.24, 7.32], [9.2, 1.69, 2.48], [8.36, 4.27, 10.33], [0.7, 0.17, 5.55], [9.9, 5.46, 5.93], [1.83, 5.23, 3.36], [3.4, 4.06, 1.65], [4.83, 2.21, 10.43], [7.8, 7.16, 0.13]], "Ti": [[6.76, 1.54, 6.63], [1.79, 5.72, 9.09], [8.62, 3.09, 1.39], [6.99, 8.74, 9.53], [6.05, 4.34, 5.0], [6.22, 6.89, 1.18], [2.42, 0.15, 6.38], [3.33, 3.27, 6.81], [4.78, 1.01, 4.51], [8.88, 3.99, 5.44], [0.53, 8.32, 1.8], [4.71, 4.14, 0.13], [3.02, 7.84, 7.18], [9.12, 0.15, 1.07], [1.97, 0.65, 1.46], [7.9, 3.64, 8.7], [5.98, 5.65, 7.63], [8.93, 0.82, 8.54], [5.12, 0.92, 9.02], [9.69, 9.47, 5.9]], "Zr": [[1.33, 6.08, 5.21], [10.48, 1.2, 3.9], [3.82, 9.04, 0.0], [7.22, 9.14, 3.79], [2.75, 6.03, 1.7], [5.97, 8.6, 6.58], [5.73, 1.03, 1.61], [0.99, 2.54, 9.02], [0.64, 8.87, 9.15], [3.8, 8.58, 3.68], [3.01, 3.45, 3.62], [9.58, 5.92, 0.51], [9.02, 6.97, 7.18]]}}, "density": {"method": "The volume that VASP's r²SCAN+rVV10 gave after the learned potential's quench.", "known_error": "It was 4% from the measured density (root mean square) in 45 oxide glasses and dense films.", "g_per_cm3": 4.6}, "thermal_conductivity": {"method": "Calculated by the harmonic theory of Allen and Feldman, in r²SCAN+rVV10 without spin, by our plane-wave PAW DFT code. That relaxed the cell's atoms again at its volume, to 0.003 eV/Å, and found its force constants by perturbation theory, at 500 eV and Γ. They were interpolated to 4×4×4 wavevectors, with the long-ranged forces of the Born charges. A mode's diffusivity sums its couplings to the others by the heat flux, and we gave that sum's delta function a Gaussian's standard deviation of 1.2 meV, which is four spacings of the lower half of the modes. The modes have Bose–Einstein statistics, and the structure is frozen at every temperature. Anharmonicity, the long free paths of sound waves, any electrons' heat and a film's interfaces are left out.", "known_error": "It usually reads low, and it failed its check on films. For about 55 bulk oxide glasses at room temperature, it gave a median 0.8 of the measured value, and 0.65 to 1.1 for eight in ten. About a quarter of those were measured as diffusivities, which we multiplied by our own heat capacities. For 19 oxide and nitride films the median was 0.8 too, but that range was 0.5 to 1.6, and it predicted the changes between one laboratory's films no better than assuming none. In–Zn and In–Ga–Zn oxides read 0.45 to 0.75, and no oxide of Hf or Zr could be checked. Other temperatures are nearly unchecked, and the cold values can be much lower still, as Si₃N₄'s was at 100 K.", "at_300_k_w_per_m_k": 1.09, "along_x_y_and_z_at_300_k_w_per_m_k": [1.09, 1.12, 1.05], "by_temperature_w_per_m_k": {"100 K": 0.478, "150 K": 0.71, "200 K": 0.881, "250 K": 1.0, "300 K": 1.09, "400 K": 1.2, "500 K": 1.26, "600 K": 1.29}}, "dielectric_response": {"method": "Perturbation theory in r²SCAN+rVV10 by our DFT code, on a shifted 2×2×2 mesh, with the ions' part from the harmonic modes at Γ. One soft mode can dominate that part in a cell.", "known_error": "These weren't themselves checked against measurements. In 356 oxide cells both constants were a median 2% above those of a method in VASP, whose static constant erred by about 25% against measured oxides. That one was 1.6 to 1.8 times too high for five of nine films with much La or Zr, and only 0.4 to 0.6 of the four highest measured constants, those of Nb₂O₅, SrTa₂O₆, LaLuO₃ and a bismuth borate.", "electronic_dielectric_constant": 5.22, "static_dielectric_constant": 27.1, "mean_born_charges_e": {"O": -2.58, "Ti": 4.95, "Zr": 5.49}}, "run_times": ["r²SCAN+rVV10 relaxation, perturbation theory with a field and Allen–Feldman sums in our DFT code (99 atoms): 522 s on 16 vCPUs (AMD EPYC)."]}